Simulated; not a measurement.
{"property": "how strain changes a hop's barrier", "host": "germanium", "formula": "Ge", "defect": "an interstitial Sb", "symbol": "Sb_i", "method": "Plane-wave PAW DFT, in a supercell of 256 sites with one k-point away from Γ, Gaussian smearing of 0.01 eV and no symmetry, at 0 K and without vibrations, dispersion or spin–orbit coupling. The starts are the lowest form and the highest saddle of the lowest path for long-range travel that a search with elastic bands had found in r²SCAN, without strain and with an older build. r²SCAN relaxed the atoms to 0.005 eV/Å without strain, and to 0.01 at each strain of the series. The saddle, to twice those forces, came from a minimum-mode search that tested its curvature and order once but not its ends, and was mostly followed by relaxations across that mode and our own Newton steps along it. HSE06 and PBEsol each moved the atoms again, without strain. Each method has its own lattice and elastic constants, and its cutoff's middle is 450 eV in r²SCAN, 390 eV in HSE06 and 390 eV in PBEsol. Each relaxed cell was searched for lower electronic states. A strained one starts from the unstrained structure and magnetic order, so another form may come lower under strain. Dipoles come from the stress less the perfect supercell's, averaged over the defect's own symmetry. Charged formation energies have Kumagai and Oba's correction, with r²SCAN's static permittivity and its slope in the strain. Their dipoles take the band edge's own slope, in place of the program's estimated offset. A barrier is a plain difference of energies.", "known_error": "This kind missed its check against measurements. The main methods missed five measured migration volumes, all small, by 93% of their mean size on average. Only one was in a host with a gap, germanium, where r²SCAN has the right sign but over twice the size. No saddle's anisotropy was checked. A migration volume can depend on the supercell's size, mostly in oxides and Ge. In r²SCAN a larger supercell changed 13 of 77 migration volumes by over 10% and 0.5 Å³, with a median of 19% among those. Ten of them were among the 32 in oxides, and two among the five in Ge.", "definitions": "Strain and stress are positive in tension. The conventional cell's a lies along x and its b in the plane of x and y, and tensors are listed as xx, yy, zz, yz, xz and xy. The elastic dipole is minus the formation energy's slope in the strain, with the atoms' chemical potentials fixed. The relaxation volume is that energy's slope in the pressure, where 1 Å³ is 6.24 meV/GPa. It's the crystal's change of volume at a fixed number of sites. An atom's listed neighbours are only its nearest, and may leave out bonds that are over about a tenth longer. A charged defect's values depend on where its electrons go, and have the Fermi level tied to the valence band's top unless they name the conduction band. Where a strain splits either edge, dipoles and slopes take its mean. Germanium's gap and conduction edge are taken at L, as in the real crystal, though a method can put Γ lower. The barrier is the saddle's energy over the lowest form's, which needn't lie beside it, and leaves out the defect's formation. The migration dipole is the saddle's less the mean over the lowest form's orientations, and a positive migration volume means that pressure raises the barrier. Under biaxial strain the crystal is a film on the named plane with a free face, and under uniaxial stress a bar along the named direction with free sides, both by linear elasticity. Slopes are for the printed orientation under each equivalent plane or direction. The series takes at each sign the one that lowers the energy most, as if the defect could turn, and does so for the form and the saddle separately, so it gives the easiest copy of this hop, which needn't be enough for long-range travel. The barrier's slopes hold only while a strain splits the lowest form's orientations by less than kT.", "notes": ["In this host relaxation volumes, and the slopes that follow from them, depend on the supercell's size. In r²SCAN a larger supercell changed 9 of 13 tested states' relaxation volumes in this host by 12 to 36%.", "In its lowest form the added Sb has taken a site of Ge, and the lattice nearby has made room for the Ge that it ousted.", "Another saddle on the path lay within 0.15 eV of this one, and could become the highest under strain.", "Another form lay within 0.15 eV of the lowest, and could fall below it under strain.", "This charge needn't be the stable one at a given Fermi level."], "host_crystal": {"space_group": "Fd-3m", "a_b_c_Å": {"r²SCAN": [5.676, 5.676, 5.676], "HSE06": [5.686, 5.686, 5.686], "PBEsol": [5.676, 5.676, 5.676]}, "volume_per_atom_Å3": {"r²SCAN": 22.86, "HSE06": 22.98, "PBEsol": 22.85}, "bulk_modulus_GPa": {"r²SCAN": 72, "HSE06": 72, "PBEsol": 68}, "elastic_constants_in_r²SCAN_GPa": {"C11": 127, "C12": 44, "C44": 67}, "band_gap_eV": {"r²SCAN": 0.43, "HSE06": 0.74, "PBEsol": 0.09}, "gap_under_pressure_meV_per_GPa": {"r²SCAN": 46.5, "HSE06": 50.6, "PBEsol": 44.1}}, "lowest_form": {"charge": 1, "net_spin_μB": 0, "structure_in_r²SCAN": {"point_group_within_0.04_Å": "m", "in_words": "One Sb has 4 Ge at 2.62 to 2.65 Å, and lies on a site of Ge, which in the perfect crystal has 4 neighbours at a mean 2.46 Å. One Ge lies between the sites, with 4 Ge at 2.45 to 2.64 Å. One Ge lies between the sites, with 3 Ge at 2.58 to 2.62 Å, 1 Sb at 2.63 Å and 2 Ge at 2.92 Å. A site of Ge, which in the perfect crystal has 4 neighbours at a mean 2.46 Å, is empty, with 3 Ge at 2.56 to 2.70 Å and 1 Sb at 2.57 Å from its middle.", "nearest_atoms_Å": ["Ge 1.28 -0.75 1.28", "Ge -0.55 -0.92 -0.55", "Sb -1.10 1.60 -1.10", "Ge 1.84 1.56 1.84", "Ge -2.60 3.06 0.48", "Ge 1.94 -1.48 -1.18", "Ge 0.48 3.06 -2.60", "Ge -1.18 -1.48 1.94", "Ge -2.63 0.07 -2.63", "Ge -2.55 -2.84 0.35", "Ge 0.35 -2.84 -2.55"]}, "Bader_charges_and_volumes_in_r²SCAN": "Sb -0.06 e and 32.0 Å³; Ge +0.02 e and 20.7 Å³; Ge +0.05 e and 20.0 Å³", "elastic_dipole_eV": {"r²SCAN": [16.6, 15.5, 16.6, -0.3, 2.8, -0.3], "HSE06": [16.0, 14.9, 16.0, -0.2, 2.6, -0.2], "PBEsol": [14.7, 13.7, 14.7, -0.2, 1.6, -0.2]}, "relaxation_volume_Å3": {"r²SCAN": 36.3, "HSE06": 34.7, "PBEsol": 33.9}, "relaxation_volume_with_the_Fermi_level_at_the_conduction_band_Å3": {"r²SCAN": 43.8, "HSE06": 42.8, "PBEsol": 41.0}}, "saddle": {"charge": 1, "net_spin_μB": 0, "structure_in_r²SCAN": {"point_group_within_0.04_Å": "2", "in_words": "One Sb lies between the sites, with 2 Ge at 2.50 Å and 2 Ge at 2.75 Å. One Ge has 2 Ge at 2.41 Å, 1 Sb at 2.50 Å and 1 Ge at 2.69 Å, and lies 0.86 Å from a site of Ge, which in the perfect crystal has 4 neighbours at a mean 2.46 Å. The host's other largest moves are Ge by 0.86 Å, Ge by 0.33 Å and Ge by 0.33 Å.", "nearest_atoms_Å": ["Ge 1.12 0.13 0.55", "Sb -1.12 -0.13 -0.55", "Ge 2.15 1.33 -1.28", "Ge 2.04 -1.79 1.68", "Ge -1.37 -2.37 -1.64", "Ge -0.95 1.30 1.81", "Ge -2.54 -0.29 -2.90", "Ge -2.58 -3.39 0.19"]}, "Bader_charges_and_volumes_in_r²SCAN": "Sb -0.03 e and 27.8 Å³; Ge -0.09 e and 23.2 Å³", "elastic_dipole_eV": {"r²SCAN": [19.9, 19.9, 13.7, 4.2, 4.2, 5.6], "HSE06": [19.2, 19.2, 13.2, 4.3, 4.3, 5.5], "PBEsol": [17.4, 17.4, 12.6, 3.9, 3.9, 5.0]}, "relaxation_volume_Å3": {"r²SCAN": 39.8, "HSE06": 38.2, "PBEsol": 37.2}, "relaxation_volume_with_the_Fermi_level_at_the_conduction_band_Å3": {"r²SCAN": 47.2, "HSE06": 46.3, "PBEsol": 44.3}}, "hop": {"largest_moves_between_its_ends": "Sb by (1.0, 1.1, -0.1) Å, Ge by (0.5, 0.7, 0.8) Å and Ge by (0.9, -0.1, -0.1) Å", "barrier_eV": {"r²SCAN": 0.8, "HSE06": 0.89, "PBEsol": 0.9}, "migration_dipole_eV": {"r²SCAN": [3.6, 3.6, -2.6, 4.2, 4.2, 5.6], "HSE06": [3.6, 3.6, -2.5, 4.3, 4.3, 5.5], "PBEsol": [3.0, 3.0, -1.8, 3.9, 3.9, 5.0]}, "migration_volume_Å3": {"r²SCAN": 3.5, "HSE06": 3.5, "PBEsol": 3.4}, "slopes_of_the_barrier": {"meV_per_%_of_biaxial_strain": {"(0 0 1)": {"r²SCAN": -90, "HSE06": -89, "PBEsol": -76}, "(0 1 0), (1 0 0)": {"r²SCAN": 15, "HSE06": 14, "PBEsol": 13}}, "meV_per_%_of_strain_under_uniaxial_stress": {"[1 1 0]": {"r²SCAN": -102, "HSE06": -100, "PBEsol": -88}, "[1 -1 0]": {"r²SCAN": 14, "HSE06": 13, "PBEsol": 15}, "[1 0 -1], [0 1 -1]": {"r²SCAN": 50, "HSE06": 51, "PBEsol": 47}, "[0 1 1], [1 0 1]": {"r²SCAN": -36, "HSE06": -37, "PBEsol": -34}}}, "classical_rates_with_an_assumed_prefactor_of_1e13_per_s": {"at_400_°C": {"log10_of_hops_per_s": {"r²SCAN": 7.0, "HSE06": 6.3, "PBEsol": 6.2}, "factor_at_1_GPa_of_pressure": {"r²SCAN": 0.69, "HSE06": 0.69, "PBEsol": 0.7}, "range_of_the_methods_in_decades": 0.8}}}, "agreement_of_the_methods": "Each of the defect's volumes and slopes has 3 methods. Of the 11 that aren't close to zero, they agree on every sign, and their range is a median 8% of the largest size.", "series_in_r²SCAN": {"hydrostatic_pressure": {"volume_change_%": [-1.5, 0.0, 1.5], "pressure_GPa": [1.12, 0.0, -1.04], "lowest_form": {"mean_distance_from_Sb_to_its_4_nearest_Ge_Å": [2.622, 2.632, 2.642]}, "saddle": {"mean_distance_from_Sb_to_its_4_nearest_Ge_Å": [2.622, 2.628, 2.634]}, "barrier_eV": [0.82, 0.797, 0.774]}, "biaxial_strain_on_(0 0 1)_unless_another_is_named": {"strain_%": [-2.0, -1.0, 0.0, 1.0, 2.0], "stress_GPa": [-3.03, -1.46, 0.0, 1.35, 2.52], "volume_change_per_unit_strain": 1.3, "lowest_form": {"plane": ["(0 0 1)", "(0 0 1)", null, "(0 1 0)", "(0 1 0)"], "mean_distance_from_Sb_to_its_4_nearest_Ge_Å": [2.612, 2.622, 2.632, 2.639, 2.645]}, "saddle": {"plane": ["(0 1 0)", "(0 1 0)", null, "(0 0 1)", "(0 0 1)"], "mean_distance_from_Sb_to_its_4_nearest_Ge_Å": [2.615, 2.62, 2.628, 2.627, 2.627]}, "barrier_eV": [0.78, 0.788, 0.797, 0.72, 0.645]}, "uniaxial_stress_along_[1 1 0]_unless_another_is_named": {"strain_%": [-1.0, 0.0, 1.0], "stress_GPa": [-1.42, 0.0, 1.34], "volume_change_per_unit_strain": 0.64, "lowest_form": {"direction": ["[1 0 -1]", null, "[1 0 1]"], "mean_distance_from_Sb_to_its_4_nearest_Ge_Å": [2.627, 2.632, 2.632]}, "saddle": {"direction": ["[1 0 -1]", null, "[1 1 0]"], "mean_distance_from_Sb_to_its_4_nearest_Ge_Å": [2.63, 2.628, 2.63]}, "barrier_eV": [0.768, 0.797, 0.73]}}, "run_times": ["r²SCAN relaxation and search for lower states of the perfect supercell, in the DFT code (256 atoms): 252 s on 32 vCPUs (AMD EPYC).", "r²SCAN relaxation and search for lower states, in the DFT code (257 atoms): 601 s on 32 vCPUs (AMD EPYC).", "r²SCAN relaxations and searches for lower states under strain of the perfect supercell, in the DFT code, 6 runs (256 atoms): 372 to 763 s each on 32 vCPUs (AMD EPYC).", "r²SCAN relaxations and searches for lower states under strain, in the DFT code (257 atoms): 2,397 s on 32 vCPUs (AMD EPYC).", "r²SCAN saddle search and search for lower states, in the DFT code (257 atoms): 2,919 s on 32 vCPUs (AMD EPYC).", "r²SCAN saddle searches and searches for lower states under strain, in the DFT code (257 atoms): 6,091 s on 32 vCPUs (Intel Xeon).", "HSE06 relaxation and search for lower states of the perfect supercell, in the DFT code (256 atoms): 84 s on one H200.", "HSE06 relaxation and search for lower states, in the DFT code (257 atoms): 85 s on one H200.", "HSE06 saddle search and search for lower states, in the DFT code (257 atoms): 91 s on one H200.", "PBEsol relaxation and search for lower states of the perfect supercell, in the DFT code (256 atoms): 150 s on 32 vCPUs (AMD EPYC).", "PBEsol relaxation and search for lower states, in the DFT code (257 atoms): 278 s on 32 vCPUs (Intel Xeon).", "PBEsol saddle search and search for lower states, in the DFT code (257 atoms): 594 s on 32 vCPUs (Intel Xeon)."]}